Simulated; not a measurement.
{"formula": "Cs5CrCl8", "space_group": "Cmmm", "property": "Bader charges", "method": {"name": "r²SCAN+U+rVV10 (U = 1 eV on Cr), with Bader's analysis of the density", "program": "our DFT code", "known_error": "In our tests on over 100 crystals, our DFT code's and VASP's mean charges of an element differed by 0.01 e in the median, and by about 0.3 e at most, in perchlorates, where our DFT code's match a calculation with all the electrons."}, "notes": ["Sites are numbered by element in the order of the structure's list, and are given only where an element's atoms differ by 0.05 e or more.", "A Bader charge is not an oxidation state: in a salt it's usually smaller, and in an alloy it also counts how the atoms share the space.", "Our own script averages the atoms' charges, and gives any maximum of the density on a bond between two like atoms of a non-metal or metalloid to those atoms.", "The remaining notes are on the crystal's structure and ground state.", "In our tests on five chlorides and bromides, the gap in r²SCAN with a U was up to 1.5 eV too narrow.", "r²SCAN+U+rVV10 can choose the wrong magnetic order, or give one to a crystal that really has none."], "caution": "The crystal's structure or ground state is in some doubt; see the notes after the results.", "structure": {"cell": {"a": 9.697, "b": 13.202, "c": 9.428}, "sites": [["Cs", "2a", 0, 0, 0], ["Cs", "8m", 0.25, 0.25, 0.2548], ["Cr", "2d", 0, 0, 0.5], ["Cl", "4i", 0, 0.2565, 0], ["Cl", "4j", 0, 0.1812, 0.5], ["Cl", "8o", 0.1739, 0, 0.3225]], "relaxed_in": "r²SCAN+U+rVV10 (U = 1 eV on Cr)", "starting_structure": "a guess, made by putting other elements into another crystal's structure, and relaxing or resizing it with learned potentials"}, "values": {"mean_charges_e": {"Cs": 0.87, "Cr": 1.69, "Cl": -0.75}, "charges_of_unlike_sites_e": {"Cl1": -0.86, "Cl2": -0.72, "Cl3": -0.72}, "mean_basin_volumes_Å3": {"Cs": 38.8, "Cr": 9.3, "Cl": 34.3}}, "ground_state": {"method": "r²SCAN+U+rVV10", "program": "our DFT code", "energy_above_hull_meV_per_atom": 89, "magnetic_order": "ferromagnetic", "kind_of_order_is_decided_in_this_method": false}, "notes_on_the_results": {"notes": ["The basins leave out 21% of the cell, where the density is under 0.001 electrons per bohr³.", "The remaining notes are on the crystal's structure and ground state.", "The magnetic order is undecided, since the lowest states are too close to rank with confidence. The spins lie 8.2 Å or more apart and hardly couple, so they would be paramagnetic at all but the lowest temperatures.", "The gap depends on the order: in r²SCAN+U+rVV10 and on the same k-points, another state, with opposed spins and no net moment, has a gap that is 0.05 eV wider."]}, "run_times": {"this_property": ["Our DFT code, r²SCAN+U+rVV10 single point with Bader charges (14 atoms, 64 k-points, spin-polarised): 57 s on 16 vCPUs (Intel Xeon)."]}}